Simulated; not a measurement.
{"fragment": "MoH2", "formula": "MoH2", "face": "Mo(110)", "about": "Part of a network of reactions for the thermal atomic layer deposition of Mo on itself. The slab was cut from the crystal at rev-vdW-DF2's lattice (a = 3.149 Å), and is 6.7 Å thick, with its lowest 50% of atoms held. In rev-vdW-DF2's tests of this slab with Cl, CO and an adatom, a finer k-mesh than the energies' moved an energy of adsorption by up to 0.03 eV (1.5%), a wider cell (where the site was the same) by 0.02 eV (0.8%), and more held layers by 0.02 eV (0.9%), where the percentages are of those energies' mean size. ", "method": "Plane-wave PAW DFT. rev-vdW-DF2 made the structures and vibrations, from starts that learned potentials proposed, and r²SCAN+rVV10, optB88-vdW and RPBE are single points on those structures. optB88-vdW is close kin to rev-vdW-DF2, so their agreement shows little, and RPBE has no dispersion, so it binds large fragments too weakly. A star marks what is adsorbed. Each fragment is alone in its cell on a clean face, where a film that grows is crowded and rough. Energies are electronic, with no zero-point energy unless they say so. The slab is Mo64, with its lowest 32 atoms held, in a cell of 1.12 nm² by 22.5 Å, with a dipole correction. Its k-mesh is 2×2 shifted for structures and 3×3 for energies, which are extrapolated from a Gaussian smearing of 0.2 eV. Each energy had a search for lower electronic states. rev-vdW-DF2's also tested for a magnet, and the other methods have spin only where it found one. Free molecules and solids were relaxed in rev-vdW-DF2 too, in cells and meshes of their own, and each method has one cutoff for them and the slab. Atoms count as bonded within 1.22 times the sum of their covalent radii plus 0.1 Å, and hollows of different stacking aren't told apart. Wavenumbers are with the slab held still, so by the reduced mass the stretch of a bond to one of its atoms is too low, by up to about half where that atom is much the lighter.", "search": "The learned potential PET-MAD relaxed 32 starts, which were made by docking it at random sites. It then tried 16 changes to the lowest. Another learned potential relaxed 96 more starts. DFT relaxed 5 of the proposed structures.", "known_errors": ["Against 9 binding energies of H, O and small molecules on Ru, Rh and Ir, derived from measurements, the mean absolute error was 0.33 eV (29% of the mean size) in rev-vdW-DF2, 0.49 (43%) in r²SCAN+rVV10, 0.33 (29%) in optB88-vdW and 0.29 (25%) in RPBE. In rev-vdW-DF2, all of them were too strong. RPBE's error is mostly that of NH₃ and two alkanes, which it binds too weakly or not at all. In rev-vdW-DF2, 7 differences between them of over 0.2 eV (0.61 on average) were 25% off, and 100% had the right sign. So rev-vdW-DF2 missed our pass mark (0.2 eV and 25%, with differences under 50% off and 85% right in sign). Trends between faces are barely tested. No measured case had a halogen, a precursor or a large ligand, or was on Mo or a compound.", "In all 26 whole reactions that were checked against tabulated enthalpies (of metal halides, carbonyls and RuO₄), all four methods put the way from the gaseous precursor to the film too far uphill, by a mean 1.6 to 1.9 eV a molecule (47% to 57% of the mean size). Their spread doesn't show this error, and how it's shared among the steps is unknown.", "A random 75 early fragments were searched again, about three times as hard and from another seed. In rev-vdW-DF2 that found a state over 0.1 eV lower (3% of a mean formation energy) in 6 of them, by at most 0.8 eV. The larger ones among them had had about 50 to 65 starts on PET-MAD, where later ones have 112."], "first_starts_that_became_something_else_on_PET-MAD": {"MoH* + H*": 7}, "formation_energy_eV": {"reaction": "Mo(solid) + H2(g) → MoH2*", "rev-vdW-DF2": -0.13, "r²SCAN+rVV10": -0.21, "optB88-vdW": -0.19, "RPBE": -0.02, "range": "0.19 eV, 138% of their mean size (0.08 eV without RPBE)", "signs": "too near zero to tell"}, "in_rev-vdW-DF2": {"bonded": "Mo to 4 Mo; H to 1 Mo (×2)", "bonds_to_the_slab_Å": {"Mo1–Mo(s)": [2.42, 2.42, 2.85, 2.85], "H2–Mo(s)": [1.88], "H3–Mo(s)": [1.88]}, "own_bonds_Å": {"Mo1–H2": 1.9, "Mo1–H3": 1.9}, "bader_charge_e": -0.55, "bader_charges_e": {"Mo1": 0.33, "H2": -0.44, "H3": -0.44}, "work_function_eV": {"clean": 4.84, "with_it": 4.63}, "d_band_centre_of_the_bonded_atoms_when_clean_eV": -0.21, "largest_move_of_a_slab_atom_Å": 0.16, "wavenumbers_cm-1": "82 104 231 432 437 1120 1233 1234 1297", "poses_and_their_eV_above_it_on_the_structures_mesh": [["Mo to 4 Mo; H to 1 Mo (×2)", 0.0], ["Mo to 4 Mo; H to 2 Mo; H to 1 Mo", 0.08], ["Mo to 4 Mo; H to 1 Mo; H to 2 Mo", 0.24], ["Mo to 4 Mo; H to 2 Mo (×2)", 0.25]], "structure_Å": "Mo1 0.00 0.00 1.84; H2 1.55 -1.09 1.98; H3 -1.55 1.09 1.98; Mo(s) -0.92 -1.30 0.02; Mo(s) -1.87 1.32 0.15; Mo(s) 1.87 -1.32 0.15; Mo(s) 0.92 1.30 0.02"}, "run_times": ["a search for a fragment's poses with the learned potential PET-MAD (67 atoms): 76 s on 16 vCPUs (AMD EPYC).", "relaxations with a learned potential, and not DFT (67 atoms): 13 s on one shared H100.", "rev-vdW-DF2 relaxation of a slab, 6 runs (64 to 67 atoms): 29 to 120 s each on 16 vCPUs (AMD EPYC).", "rev-vdW-DF2 single point on a slab, with a search for lower electronic states, 3 runs (64 to 67 atoms): 19 to 242 s each on 16 vCPUs (AMD EPYC).", "r²SCAN+rVV10 single point on a slab, with a search for lower electronic states, 2 runs (64 to 67 atoms): 105 to 123 s each on 16 vCPUs (AMD EPYC).", "optB88-vdW single point on a slab, with a search for lower electronic states, 2 runs (64 to 67 atoms): 37 to 49 s each on 16 vCPUs (AMD EPYC).", "RPBE single point on a slab, with a search for lower electronic states, 2 runs (64 to 67 atoms): 27 to 32 s each on 16 vCPUs (AMD EPYC).", "rev-vdW-DF2 force constants of an adsorbate by finite differences in the DFT code (67 atoms): 195 s on 16 vCPUs (AMD EPYC)."]}